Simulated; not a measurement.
{"formula": "YNiSb", "space_group": "F-43m", "property": "thermal expansion", "method": {"name": "the quasi-harmonic approximation to first order (Grüneisen's relation), by finite displacements in r²SCAN", "program": "The DFT code for the forces and stresses, with our own scripts for the phonons and their sums", "known_error": "In our test of r²SCAN on 31 insulators without moments, mostly simple and all bonded in three dimensions, the mean coefficient near 300 K was typically 9% from the measured one, and nine in ten were within 20%."}, "notes": ["The phonons are frozen waves at 2 special wavevectors, in supercells of up to 12 atoms, with the crystal pulled and pushed by up to 0.8%.", "The modes and the stiffness are kept as at 0 K, so above 300 K a real crystal's coefficient usually rises further than these do.", "The full quasi-harmonic approximation, which lets the crystal soften as it swells, tends to overshoot in insulators. Here the full approximation takes each frequency as a straight line in the strain. In our test on seven cubic crystals, a fifth to a third of its rise over the first-order value came from that simplification.", "In our test, a finer set of wavevectors typically moved the Grüneisen parameter of a group of modes by under 0.1, but by up to 0.4, and its mean frequency by up to 6%.", "The listed modes are at the volume of 0 K, and their Grüneisen parameters are for pressure from all sides. A single mode's is less sure than a group's, above all at a low frequency.", "Left out are defects, melting and other changes of phase, and any anharmonicity beyond the modes' shift with strain.", "A mean coefficient is over the directions, and at one temperature unless a range is named. The bulk moduli are Reuss's bound. Those at 0 and 300 K are the static lattice's at those temperatures' volumes, so they have only the softening that comes from swelling. The modes are grouped by frequency, and their Grüneisen parameters are weighted by heat capacity. Those, the thermal pressures and any compliances are at the volume of 0 K with zero-point motion, and the mean coefficient is the thermal pressure over three times the modulus there.", "Wavevectors q are in the reciprocal axes of the conventional cell.", "The values leave out spin–orbit coupling."], "caution": "The crystal's structure or ground state is in some doubt; see the notes after the results.", "structure": {"cell": {"a": 6.33}, "sites": [["Y", "4a", 0, 0, 0], ["Ni", "4c", 0.25, 0.25, 0.25], ["Sb", "4b", 0.5, 0.5, 0.5]], "relaxed_in": "r²SCAN", "starting_structure": "a measured one from the Crystallography Open Database"}, "values": {"mean_linear_expansion_at_300_K_1e-6_per_K": 11.1, "mean_linear_expansion_by_temperature_1e-6_per_K": {"100 K": 7.8, "200 K": 10.5, "300 K": 11.1, "400 K": 11.3, "500 K": 11.5, "700 K": 11.6, "1000 K": 11.6, "1300 K": 11.6}, "mean_linear_expansion_from_300_to_1000_K_1e-6_per_K": 11.5, "fully_quasi_harmonic_expansion_at_300_K_1e-6_per_K": 11.8, "mean_gruneisen_parameter_at_300_K": 1.73, "mean_frequency_by_third_of_the_modes_cm-1": {"lowest": 100, "middle": 155, "highest": 195}, "gruneisen_parameter_by_third_of_the_modes": {"lowest": 1.5, "middle": 1.8, "highest": 1.9}, "part_of_mean_expansion_by_third_of_the_modes_1e-6_per_K": {"lowest": 3.3, "middle": 3.8, "highest": 4.0}, "thermal_pressure_at_300_K_MPa_per_K": 3.2, "zero_point_swelling_percent_of_volume": 0.39, "volume_at_300_K_Å3_per_atom": 21.37, "density_at_300_K_g_per_cm3": 6.98, "static_bulk_modulus_GPa": 98, "bulk_modulus_at_0_K_GPa": 97, "bulk_modulus_at_300_K_GPa": 94, "heat_capacity_at_constant_pressure_at_300_K_J_per_K_mol_atoms": 24.2, "specific_heat_at_300_K_J_per_g_K": 0.27, "calculated_wavevectors": [{"at": "q = (1/4, 1/4, 1/4)", "percent_of_zone": 25.0, "modes_as_cm-1_and_gruneisen_parameter": [[68, 1.4], [68, 1.4], [102, 1.8], [159, 2.0], [159, 2.0], [163, 1.7], [190, 1.89], [190, 1.89], [208, 1.64]]}, {"at": "q = (3/4, 1/4, 1/4)", "percent_of_zone": 75.0, "modes_as_cm-1_and_gruneisen_parameter": [[102, 1.7], [106, 1.5], [113, 1.3], [145, 1.6], [153, 1.8], [164, 1.9], [190, 2.0], [192, 2.13], [201, 1.72]]}]}, "measured": ["Measured: volume 20.96 Å³/atom (diffraction)."], "ground_state": {"method": "r²SCAN", "program": "dft", "energy_above_hull_meV_per_atom": 0, "magnetic_order": "none"}, "notes_on_the_results": {"notes": ["The wavevectors were chosen by the learned potentials PET-OMAD and PET-MAD, which give 10.9 and 12.4 × 10⁻⁶/K for the mean coefficient at 300 K, on structures that the potentials relaxed and DFT didn't. In our tests such a set typically missed a denser one's mean coefficient by 1%, and one time in ten by 4%.", "No mode at these wavevectors has a negative Grüneisen parameter.", "In DFT the crystal has no imaginary mode at the wavevectors that were calculated for these numbers, near the volume that zero-point motion gives it. It is stable throughout the zone in the learned potentials PET-OMAD, PET-MAD and PET-OMat, on structures that the potentials relaxed and DFT didn't.", "A separate calculation of its harmonic spectrum, by frozen waves, found no imaginary mode at its own wavevectors.", "The remaining notes are on the crystal's structure and ground state.", "Without spin–orbit coupling, a narrow gap in r²SCAN of a compound of Sb, Te, Hg or Tl can be too wide as well as too narrow."]}, "run_times": {"this_property": ["The learned potential PET-OMAD, relaxation, and quasi-harmonic phonons in supercells (3-atom unit cell): 38 s on 4 vCPUs (AMD EPYC).", "The learned potential PET-MAD, relaxation, and quasi-harmonic phonons in supercells (3-atom unit cell): 41 s on 4 vCPUs (AMD EPYC).", "The learned potential PET-OMat, relaxation, and quasi-harmonic phonons in supercells (3-atom unit cell): 33 s on 4 vCPUs (AMD EPYC).", "r²SCAN single point, 6 runs (3 atoms, 9×9×9 k-mesh): 5 to 7 s each on 4 vCPUs (AMD EPYC), summing to 34 s.", "r²SCAN single point, 18 runs (12 atoms, 216 k-points): 21 to 28 s each on 16 vCPUs (AMD EPYC), summing to 7.6 min.", "Together these used 2.2 vCPU-hours."]}}